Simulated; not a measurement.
{"formula": "Y4MnOS6", "space_group": "P6_3mc", "property": "lattice thermal conductivity", "of": {"temperature_K": 600}, "method": {"name": "the phonons' Boltzmann equation by relaxation times, with three-phonon and isotope scattering but none by spins, and wave-like tunnelling between branches, on forces from r²SCAN", "program": "The DFT code and phono3py 4.13, with our own scripts for the force constants", "known_error": "In our tests near 300 K, some in PBEsol, crystals that were too anharmonic for this method or had imaginary modes came out at 0.3 to 4 times the measured value."}, "notes": ["The crystal is taken as perfectly ordered, and any mixing of its elements on one kind of site, as in a solid solution, would usually lower the conductivity, and greatly if their masses differ widely.", "The forces are those of the antiferromagnetic state that was calculated, at 0 K. Heat that the spins carry is left out, and so is their scattering of phonons. That scattering would lower the lattice's part, above all where the spins are disordered. In our test at 300 K, MnF₂, MnO and MnTe, and NiO and Fe₂O₃ with a U, came out at 0.7 to 1.4 times their measured conductivities, but Cr₂O₃ at 3.4 times.", "An element's sites are numbered in the order in which the structure lists them.", "Wavevectors q are in the reciprocal axes of the conventional cell.", "The remaining notes are on the crystal's structure and ground state.", "r²SCAN can choose the wrong magnetic order, or give one to a crystal that really has none."], "caution": "Some of these results are doubtful; see the notes after them.", "structure": {"cell": {"a": 9.089, "c": 6.547}, "sites": [["Y", "2b", "1/3", "2/3", 0], ["Y", "6c", 0.2001, 0.7999, 0.4685], ["Mn", "2a", 0, 0, 0.2978], ["O", "2b", "1/3", "2/3", 0.3418], ["S", "6c", 0.1274, 0.8726, 0.0728], ["S", "6c", 0.4663, 0.5337, 0.745]], "relaxed_in": "r²SCAN", "starting_structure": "a guess, made by putting other elements into another crystal's structure, and relaxing or resizing it with learned potentials"}, "values": {"conductivity_W_per_m_K": null}, "ground_state": {"method": "r²SCAN", "program": "dft", "energy_above_hull_meV_per_atom": 53, "magnetic_order": "antiferromagnetic"}, "notes_on_the_results": {"notes": ["The conductivity isn't settled, since the fitted force constants give imaginary phonons, among them one of 11i cm⁻¹ at M (in the Brillouin zone of P6_3mc), moving the atoms mostly perpendicular to c, with 79% of its kinetic energy on Y (69% on Y1) and 21% on S (20% on S2), so the crystal may be unstable at 0 K in this method, though the error from the fit or the k-points can be as large in a soft mode.", "With the imaginary modes simply left out, phono3py gives 0.68 W/(m K) at 600 K, as a mean over directions, with principal values from 0.64 to 0.75. That is by relaxation times and tunnelling, and without four-phonon scattering. It may be far off, and counts as no value. In our test in DFT, five real crystals with modes of up to 110i cm⁻¹ came out at 0.3 to 1.9 times their measured conductivities.", "Its harmonic spectrum, by frozen waves, leaves it unsettled whether any mode is imaginary. The lowest came out at 8i cm⁻¹ at q = (1/2, 0, 1/4).", "The remaining notes are on the crystal's structure and ground state.", "Without a U, the gap in r²SCAN of a compound with moments on an open d shell can be several times too narrow."]}, "run_times": {"this_property": ["Drawing of randomly displaced supercells: 2 s on 4 vCPUs (AMD EPYC).", "r²SCAN single point, 62 runs (spin-polarised): from 14 s (72 atoms, 4 k-points) to 63 s (120 atoms, 4 k-points) on 16 vCPUs (AMD EPYC), summing to 32 min.", "PBEsol+U single point (24 atoms, 36 k-points, spin-polarised): 22 s on 4 vCPUs (AMD EPYC).", "PBEsol+U single point (24 atoms, 150 k-points, spin-polarised): 25 s on 16 vCPUs (AMD EPYC).", "PBEsol+U relaxation (24 atoms, 36 k-points, spin-polarised, 6 steps): 20 s on 16 vCPUs (AMD EPYC).", "PBEsol+U single point with band energies, 2 runs (24 atoms, 150 k-points, spin-polarised): 49 s (bands at 58 k-points) and 55 s (bands at 73 k-points) on 16 vCPUs (AMD EPYC).", "PBEsol+U DFPT permittivity and Born charges with their ground state (24 atoms, 36 k-points, further k-points of its own for the field's response, spin-polarised): 55 s on 16 vCPUs (AMD EPYC).", "phono3py, harmonic phonons, after a fit of force constants to given forces (24 atoms, 225 q-points): 76 s on 16 vCPUs (AMD EPYC).", "phono3py, phonon Boltzmann transport by relaxation times with three-phonon scattering, after a fit of force constants to given forces (24 atoms, 225 q-points): 2.0 min on 16 vCPUs (AMD EPYC).", "Together these used 10 vCPU-hours."]}}